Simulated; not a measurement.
{"formula": "Sr6Nb2O11", "space_group": "P1", "property": "elastic stiffness", "method": {"name": "r²SCAN, from the stresses under strains of about 1% with the atoms relaxed, at 0 K", "program": "dft", "known_error": "In our tests of r²SCAN on semiconductors and insulators without moments, the bulk modulus was typically 6% from the measured one (167 crystals), and the shear modulus 4%, mostly too high (57)."}, "notes": ["The constants are the independent ones, in Voigt's notation, with x along a and y in the plane of a and b.", "The first three moduli are a polycrystal's, as Hill's means of Reuss's and Voigt's bounds, and they give the sound speeds and the Debye temperature. The hydrostatic bulk modulus is a single crystal's, in the limit of zero pressure. The minimum conductivity is Cahill's estimate of what vibrations alone would carry in the same solid fully disordered, at high temperature, and isn't the crystal's.", "An elastically stable crystal can still have unstable vibrations.", "The remaining notes are on the crystal's structure and ground state.", "In a wide-gap oxide of Ti, V, Nb, Ta, Mo or W, the gap in r²SCAN is typically 0 to 15% below the measured edge of absorption, by our tests."], "caution": "The crystal's structure or ground state is in some doubt; see the notes after the results.", "values": {"bulk_modulus_GPa": 99.0, "shear_modulus_GPa": 49.1, "young_modulus_GPa": 127, "poisson_ratio": 0.29, "elastically_stable": true, "elastic_constants_GPa": {"C11": 149, "C12": 68.2, "C13": 61.3, "C22": 160, "C23": 63.4, "C33": 203, "C44": 49.1, "C55": 47.4, "C66": 46.1, "C14": -0.9, "C15": 3.6, "C16": 4.4, "C24": 1.5, "C25": -0.9, "C26": 5.4, "C34": -0.5, "C35": -1.5, "C36": 0.8, "C45": 2.7, "C46": -3.8, "C56": -1.8}, "density_g_per_cm3": 5.03, "hydrostatic_bulk_modulus_GPa": 98.3, "bulk_modulus_bounds_GPa": [98.3, 99.7], "shear_modulus_bounds_GPa": [48.5, 49.8], "universal_anisotropy_index": 0.15, "bulk_over_shear_modulus": 2.01, "young_moduli_along_x_y_z_GPa": [113, 121, 167], "linear_compressibilities_along_x_y_z_per_TPa": [4.04, 3.53, 2.61], "longitudinal_sound_speed_km_per_s": 5.72, "transverse_sound_speed_km_per_s": 3.12, "mean_sound_speed_km_per_s": 3.48, "debye_temperature_K": 417, "minimum_lattice_thermal_conductivity_W_per_m_K": 1.1}, "structure": {"cell": {"a": 5.973, "b": 5.945, "c": 19.327, "alpha": 97.98, "beta": 91.18, "gamma": 119.96}, "sites": [["Sr", "1a", 0, 0, 0], ["Sr", "1a", 0.0402, 0.9169, 0.8109], ["Sr", "1a", 0.0901, 0.1156, 0.1833], ["Sr", "1a", 0.2728, 0.4516, 0.599], ["Sr", "1a", 0.3151, 0.6245, 0.9699], ["Sr", "1a", 0.3553, 0.5862, 0.7816], ["Sr", "1a", 0.4587, 0.8468, 0.311], ["Sr", "1a", 0.6009, 1.0775, 0.4998], ["Sr", "1a", 0.6357, 0.1645, 0.6831], ["Sr", "1a", 0.7227, 0.3863, 0.0987], ["Sr", "1a", 0.8093, 0.5013, 0.2816], ["Sr", "1a", 0.9071, 0.7331, 0.4705], ["Nb", "1a", 0.2636, 0.2915, 0.3907], ["Nb", "1a", 0.4068, 0.7485, 0.1404], ["Nb", "1a", 0.6747, 0.3492, 0.8907], ["Nb", "1a", 0.9593, 0.8155, 0.6406], ["O", "1a", 0.0843, 0.2491, 0.4709], ["O", "1a", 0.1079, 0.9038, 0.3648], ["O", "1a", 0.123, 0.3369, 0.3099], ["O", "1a", 0.2085, 0.1609, 0.7025], ["O", "1a", 0.2441, 0.8657, 0.5776], ["O", "1a", 0.0618, 0.6179, 0.698], ["O", "1a", 0.1587, 0.3927, 0.0873], ["O", "1a", 0.1308, 0.7206, 0.2017], ["O", "1a", 0.2947, 0.9233, 0.0756], ["O", "1a", 0.3184, 0.2197, 0.9191], ["O", "1a", 0.4964, 0.6784, 0.4183], ["O", "1a", 0.5422, 1.0891, 0.81], ["O", "1a", 0.5953, 0.2913, 0.3895], ["O", "1a", 0.6749, 0.772, 0.0761], ["O", "1a", 0.5281, 0.5804, 0.2044], ["O", "1a", 0.6754, 0.6815, 0.8899], ["O", "1a", 0.6558, 0.0994, 0.1977], ["O", "1a", 0.7071, 0.4818, 0.5757], ["O", "1a", 0.8453, 1.0058, 0.586], ["O", "1a", 0.685, 0.7641, 0.7037], ["O", "1a", 0.8034, 0.2884, 0.9711], ["O", "1a", 1.033, 0.5518, 0.863]], "relaxed_in": "r²SCAN", "starting_structure": "a calculated one from the Materials Project"}, "ground_state": {"method": "r²SCAN", "program": "dft", "energy_above_hull_meV_per_atom": 0, "magnetic_order": "none"}, "notes_on_the_results": {"notes": ["The remaining notes are on the crystal's structure and ground state.", "The crystal's relaxation moved far from the starting structure."]}, "run_times": {"this_property": ["r²SCAN relaxation in a fixed cell for the elastic constants, 13 runs (38 atoms, 40 k-points): from 56 s (3 steps) to 97 s (6 steps) on 16 vCPUs (AMD EPYC), summing to 18 min."]}}